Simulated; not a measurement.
{"formula": "CaCd2TeO6", "space_group": "P2_1/c", "property": "spin–orbit splittings at the band edges", "method": {"name": "r²SCAN with spin–orbit coupling", "program": "dft", "known_error": "In our tests on 11 semiconductors with no atom heavier than tellurium, r²SCAN's split-off energies were typically 5% under the measured ones (in Carrier and Wei, arXiv:cond-mat/0403409), while its gaps are usually too narrow, and its spin splittings have had only one test against measurement (Sakano et al., arXiv:1205.3005)."}, "notes": ["The bands, and so the gap, were made self-consistent with spin–orbit coupling, with no atom moved.", "The crystal has an inversion, which with time reversal keeps every level twofold, so no band's spins are split.", "The remaining notes are on the crystal's structure and ground state.", "The gap of an oxide of Zn, Cd, In or tetravalent Sn in r²SCAN is often half the real one."], "values": {"r²SCAN_gap_without_the_coupling_eV": 2.44, "r²SCAN_gap_with_the_coupling_eV": 2.44, "valence_top_at": "Γ", "conduction_bottom_at": "Γ", "valence_spin_splitting_meV": 0, "valence_spin_splitting_coefficient_α_eV_Å": 0, "conduction_spin_splitting_meV": 0, "conduction_spin_splitting_coefficient_α_eV_Å": 0}, "structure": {"cell": {"a": 5.54, "b": 5.706, "c": 9.772, "beta": 124.48}, "sites": [["Ca", "2a", 0, 0, 0], ["Cd", "4e", 0.2503, 0.0438, 0.74], ["Te", "2d", 0.5, 0, 0.5], ["O", "4e", 0.1608, 0.0771, 0.2785], ["O", "4e", 0.2587, 0.6724, 0.0468], ["O", "4e", 0.4196, 0.2222, 0.0822]], "relaxed_in": "r²SCAN", "starting_structure": "a calculated one from the Alexandria database"}, "ground_state": {"method": "r²SCAN", "program": "dft", "energy_above_hull_meV_per_atom": 3, "magnetic_order": "none"}, "notes_on_the_results": {"notes": ["Without the coupling, neither edge is a threefold level that lies clear of the other bands, so no split-off energy is given."]}, "run_times": {"this_property": ["r²SCAN+SOC single point with band energies (20 atoms, 36 k-points, with a search for the band edges over many further k-points): 18 s on 16 vCPUs (Intel Xeon)."]}}